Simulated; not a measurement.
{"formula": "PtGe2Te2S2", "space_group": "C2/m", "property": "band gap", "method": {"name": "HSE06, without phonons or spin–orbit coupling, but for the values that name the coupling", "program": "dft", "known_error": "In our tests on nine compounds of Pd, Pt or Ir without moments, none an oxide, fluoride or chloride, HSE06 missed the measured gap by 0.3 eV on average, either way."}, "notes": ["The change that spin–orbit coupling makes to the gap is from HSE06 made self-consistent with it.", "Coordinates of k are in the reciprocal axes of the conventional cell."], "values": {"band_gap_eV": 0.48, "gap_type": "indirect", "valence_top_at": "zone-boundary point k = (1, 0, 0)", "conduction_bottom_at": "Γ", "least_direct_gap_eV": 0.92, "least_direct_gap_at": "Γ", "band_gap_with_spin_orbit_eV": 0.42, "least_direct_gap_with_spin_orbit_eV": 0.85}, "structure": {"cell": {"a": 11.45, "b": 3.726, "c": 8.765, "beta": 117.66}, "sites": [["Pt", "2a", 0, 0, 0], ["Ge", "4i", 0.2424, 0, 0.1969], ["Te", "4i", 0.4772, 0, 0.1997], ["S", "4i", 0.1907, 0, 0.6221]], "relaxed_in": "r²SCAN+rVV10", "starting_structure": "a calculated one from the Alexandria database"}, "ground_state": {"method": "r²SCAN+rVV10", "program": "dft", "energy_above_hull_meV_per_atom": 98, "band_gap_eV": 0.27, "band_gap_with_spin_orbit_eV": 0.22, "magnetic_order": "none"}, "notes_on_the_results": {"notes": ["The coupling changes the ground state's gap by at most a third, and on average narrows its direct gaps by under a third of the least one, so the bands are taken not to be inverted by it."]}, "run_times": {"this_property": ["HSE06 single point with band energies, 4 runs (7 atoms): from 16 s (81 k-points, bands at 5 k-points) to 22 s (108 k-points, bands at 5 k-points) on 16 vCPUs (AMD EPYC), summing to 76 s.", "HSE06 single point, 2 runs (7 atoms): 12 s (81 k-points) and 13 s (108 k-points) on 16 vCPUs (AMD EPYC).", "HSE06+SOC single point with band energies, 2 runs (7 atoms, 81 k-points): 2.1 min (bands at 5 k-points) and 2.5 min (bands at 2 k-points) on 16 vCPUs (AMD EPYC).", "Together these used 1.7 vCPU-hours."]}}